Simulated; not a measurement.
{"formula": "Y2Ge2O7", "space_group": "C2/m", "property": "phonon spectrum", "method": {"name": "harmonic phonons by finite displacements in r²SCAN", "program": "Our DFT code for the forces and phonopy 4.13 for the interpolation, with our own scripts for the force constants and sums", "known_error": "In our tests of r²SCAN, 11 of 136 crystals with a measured structure had an imaginary mode, and in 7 crystals whose lowest mode was at 20i to 73i cm⁻¹, VASP's lay within 9 cm⁻¹ of it."}, "notes": ["The force constants are from frozen waves at 6 distinct wavevectors, on a superlattice that is at least 9 Å across.", "The LO–TO splitting is from Born charges and ε∞ found by perturbation theory in our DFT code with r²SCAN.", "The optical frequencies at Γ are without the shift of the longitudinal modes.", "The zone's boundary is listed only where a wave doubles the cell.", "The dispersion's lines are in the reciprocal axes of the conventional cell, and run from Γ up to the wave that doubles the primitive cell. A point with * is interpolated, which is least sure for the lowest branches, and can make a real mode imaginary. At ζ = 0 the longitudinal modes have their shift for that direction. On a superlattice under 10 Å across, a low mode with * can be off by half or more, as one was in our test of HfVGe.", "A negative frequency is an imaginary one.", "Wavevectors q are in the reciprocal axes of the conventional cell. After ≡ comes the shortest equivalent one.", "The remaining notes are on the crystal's structure and ground state.", "The gap in r²SCAN is typically 20 to 30% too narrow, by our tests."], "caution": "Some of these results are doubtful; see the notes after them.", "structure": {"cell": {"a": 7.004, "b": 9.136, "c": 4.956, "beta": 102.1}, "sites": [["Y", "4g", 0, 0.3058, 0], ["Ge", "4i", 0.2286, 0, 0.4104], ["O", "2c", 0, 0, 0.5], ["O", "4i", 0.3972, 0, 0.7241], ["O", "8j", 0.2399, 0.1578, 0.2139]], "relaxed_in": "r²SCAN", "starting_structure": "a calculated one from the Alexandria database"}, "values": {"has_imaginary_modes": true, "most_imaginary_frequency_cm-1": -55, "most_imaginary_at": "q = (0, 0, 1/2)", "highest_frequency_cm-1": 1005, "optical_frequencies_at_gamma_cm-1": [41, 82, 118, 145, 162, 184, 198, 199, 228, 256, 279, 295, 296, 311, 318, 322, 366, 371, 383, 414, 420, 472, 522, 720, 722, 749, 757, 770, 815, 963], "highest_longitudinal_frequency_at_gamma_cm-1": 1005, "frequencies_at_zone_boundary_cm-1": {"q = (0, 0, 1/2)": [-55, 76, 100, 116, 118, 132, 174, 178, 192, 210, 212, 227, 228, 259, 279, 286, 289, 339, 353, 373, 387, 389, 422, 433, 472, 506, 721, 740, 755, 771, 800, 854, 969], "q = (1/2, 1/2, 1/2)": [-28, 48, 96, 102, 130, 142, 147, 157, 172, 195, 211, 232, 239, 248, 287, 294, 317, 330, 338, 378, 395, 397, 444, 446, 472, 481, 724, 725, 739, 783, 807, 823, 975], "q = (1, 0, 1/2) ≡ (0, 1, 1/2)": [-20, 64, 70, 118, 121, 132, 136, 142, 153, 161, 189, 246, 255, 264, 280, 283, 304, 332, 344, 382, 400, 405, 425, 455, 463, 488, 715, 727, 744, 796, 807, 808, 967], "q = (1/2, 1/2, 0)": [21, 55, 70, 113, 115, 132, 162, 164, 172, 197, 213, 236, 238, 261, 297, 306, 310, 325, 335, 352, 380, 391, 421, 436, 504, 544, 721, 735, 768, 778, 803, 805, 987], "q = (1, 0, 0) ≡ (0, 1, 0)": [56, 76, 108, 116, 138, 139, 147, 159, 179, 206, 208, 248, 268, 268, 278, 289, 291, 314, 318, 367, 379, 408, 414, 422, 498, 526, 712, 743, 760, 791, 806, 822, 970]}, "dispersion_cm-1": {"(ζ, 0, 0)": {"ζ = 0": [0, 0, 0, 41, 92, 118, 145, 162, 186, 198, 199, 230, 256, 279, 296, 309, 318, 322, 327, 366, 371, 383, 420, 472, 522, 552, 722, 724, 757, 770, 792, 815, 998], "ζ = 5/12*": [-10, 68, 75, 84, 121, 124, 145, 159, 179, 181, 201, 229, 270, 276, 293, 306, 312, 323, 334, 358, 376, 389, 412, 451, 520, 543, 719, 729, 767, 780, 793, 806, 993], "ζ = 1/2*": [10, 68, 88, 95, 118, 126, 144, 171, 176, 187, 201, 228, 265, 275, 291, 306, 307, 323, 336, 356, 378, 389, 412, 443, 518, 539, 718, 731, 766, 788, 794, 804, 990], "ζ = 1": [56, 76, 108, 116, 138, 139, 147, 159, 179, 206, 208, 248, 268, 268, 278, 289, 291, 314, 318, 367, 379, 408, 414, 422, 498, 526, 712, 743, 760, 791, 806, 822, 970]}, "(0, ζ, 0)": {"ζ = 0": [0, 0, 0, 69, 82, 118, 145, 162, 184, 199, 206, 228, 256, 289, 295, 296, 311, 318, 322, 366, 383, 414, 420, 448, 472, 538, 720, 749, 757, 770, 815, 830, 963], "ζ = 1/2*": [39, 63, 63, 91, 125, 139, 148, 161, 173, 207, 217, 229, 237, 284, 285, 298, 300, 319, 325, 363, 386, 412, 419, 428, 485, 534, 717, 743, 760, 780, 810, 827, 967], "ζ = 1": [56, 76, 108, 116, 138, 139, 147, 159, 179, 206, 208, 248, 268, 268, 278, 289, 291, 314, 318, 367, 379, 408, 414, 422, 498, 526, 712, 743, 760, 791, 806, 822, 970]}, "(0, 0, ζ)": {"ζ = 0": [0, 0, 0, 41, 89, 118, 145, 162, 185, 198, 199, 256, 279, 285, 296, 309, 318, 322, 340, 366, 371, 383, 415, 420, 472, 522, 722, 747, 757, 770, 815, 844, 968], "ζ = 1/4*": [-40, 64, 71, 76, 114, 122, 159, 166, 185, 185, 215, 244, 265, 273, 280, 294, 309, 334, 346, 370, 381, 387, 418, 421, 472, 516, 721, 743, 756, 771, 806, 850, 969], "ζ = 1/2": [-55, 76, 100, 116, 118, 132, 174, 178, 192, 210, 212, 227, 228, 259, 279, 286, 289, 339, 353, 373, 387, 389, 422, 433, 472, 506, 721, 740, 755, 771, 800, 854, 969]}}, "density_of_states": {"bin_width_cm-1": 100, "percent_of_modes": [9, 20, 18, 18, 10, 3, 0, 12, 6, 3, 0], "percent_imaginary": 1.0}, "mean_frequency_cm-1": null, "zero_point_energy_meV_per_atom": null, "vibrational_entropy_J_per_K_mol_atoms": null, "isochoric_heat_capacity_J_per_K_mol_atoms": null}, "ground_state": {"method": "r²SCAN", "program": "our DFT code", "energy_above_hull_meV_per_atom": 23, "magnetic_order": "none"}, "notes_on_the_results": {"notes": ["There are imaginary modes at 3 of the 6 wavevectors that were calculated. The lowest calculated mode is 55i cm⁻¹ at q = (0, 0, 1/2). It has 76% of its kinetic energy on O, 12% on Ge and 12% on Y. O moves furthest. So the crystal would distort at 0 K, unless zero-point motion prevents it. Heat can make such a structure stable, which harmonic phonons can't show.", "The sums over the modes don't count as values, since they need every mode to be real. With every imaginary mode, which is 1.0% of all, taken as a real one of the same size, the sums over the zone give a mean frequency of 373 cm⁻¹, a zero-point energy of 69.4 meV per atom, and at 298 K an entropy of 21.0 and a heat capacity of 18.7 J/(K·mol of atoms). The lowest gap in the spectrum runs from 562 to 712 cm⁻¹.", "The remaining notes are on the crystal's structure and ground state.", "The crystal lies 23 meV per atom above another structure of this formula, one from the Materials Project in space group Fd-3m.", "Another structure of this formula, a measured one (COD 2016209) in space group P4_32_12, lies 14 meV per atom below the crystal."]}, "run_times": {"this_property": ["Our DFT code, r²SCAN single point, 23 runs (11 atoms, 96 k-points): 14 to 24 s each on 4 vCPUs (AMD EPYC), summing to 7.8 min.", "Our DFT code, r²SCAN single point, 67 runs (22 atoms, 48 k-points): 9 to 38 s each on 16 vCPUs (AMD EPYC), summing to 18 min.", "Our DFT code, r²SCAN DFPT permittivity and Born charges with their ground state (11 atoms, 60 k-points, further k-points of its own for the field's response): 12 s on 16 vCPUs (AMD EPYC).", "phonopy, phonon spectrum and thermal properties from given force constants (11 atoms): 4 s on 4 vCPUs (AMD EPYC).", "phonopy, phonon density of states from given force constants (11 atoms): 2 s on 4 vCPUs (AMD EPYC).", "phonopy, phonon dispersion from given force constants (11 atoms): 2 s on 4 vCPUs (AMD EPYC).", "Together these used 5.3 vCPU-hours."]}}